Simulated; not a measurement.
{"formula": "CeNiC2", "space_group": "Amm2", "property": "a first look at the mean thermal expansion and, from orthorhombic up, each axis's", "method": {"name": "quasi-harmonic phonons in a learned potential, starting from the crystal as relaxed in r²SCAN", "program": "the learned potential PET-OMat", "settings": {"potential": "PET-OMat"}, "run_in": "PET-OMat", "by_quantity": ["bulk modulus: PET-OMat, Reuss's bound at 300 K, on a structure that the potential relaxed and DFT didn't", "Grüneisen parameter: PET-OMat, quasi-harmonic to first order, on a structure that the potential relaxed and DFT didn't, at 300 K", "heat capacity: PET-OMat, quasi-harmonic to first order, at constant pressure, on a structure that the potential relaxed and DFT didn't, at 300 K", "linear thermal expansion: PET-OMat, quasi-harmonic to first order, on a structure that the potential relaxed and DFT didn't, at 300 K; a mean over directions", "mean linear thermal expansion: PET-OMat, quasi-harmonic to first order, on a structure that the potential relaxed and DFT didn't; a mean over directions"], "in_general": "The potential, not DFT, relaxes the crystal, whose phonons are calculated with it pulled and pushed. Grüneisen's relation gives the expansion, at the volume of 0 K. A potential's phonons can change erratically with strain. Which axis expands most is often wrong. The potential gives the forces and stresses. Our own scripts relax the crystal and take its compliance and force constants by finite differences, phonopy interpolates those, and the scripts sum over the modes.", "caveats": ["This first-order formula was chosen here over the full quasi-harmonic one because it matched measured expansions better, and this crystal may have been among those compared."]}, "caution": "Some of these results are doubtful; see the notes after them.", "structure": {"cell": {"a": 3.87, "b": 4.506, "c": 6.047}, "sites": [["Ce", "2a", 0, 0, 0], ["Ni", "2b", 0.5, 0, 0.3943], ["C", "4e", 0.5, 0.1524, 0.7036]], "relaxed_in": "r²SCAN", "starting_structure": "a calculated one from the Materials Project"}, "values": {"mean_linear_thermal_expansion_at_300_K_by_a_learned_potential_in_10⁻⁶/K": 6.2, "mean_linear_thermal_expansion_from_300_to_1000_K_by_a_learned_potential_in_10⁻⁶/K": 7.1, "mean_Grüneisen_parameter_at_300_K_by_a_learned_potential": 1.06, "thermal_pressure_coefficient_at_300_K_by_a_learned_potential_in_MPa/K": 2.68, "Reuss_bulk_modulus_at_300_K_by_a_learned_potential_in_GPa": "141.7 (and 146.1 at 0 K without vibrations)", "heat_capacity_at_constant_pressure_at_300_K_by_a_learned_potential_in_J/(K·mol_of_atoms)": 19.9, "thermal_expansion_along_a_at_300_K_by_a_learned_potential_in_10⁻⁶/K": -2.9, "thermal_expansion_along_b_at_300_K_by_a_learned_potential_in_10⁻⁶/K": 4.9, "thermal_expansion_along_c_at_300_K_by_a_learned_potential_in_10⁻⁶/K": 16.7}, "notes_on_the_results": {"notes": ["Thermal expansion, quasi-harmonic to first order, in the learned potential PET-OMat, which learned PBE. The potential itself relaxed the crystal, to 12.94 Å³ per atom, and every value here is for that structure, which DFT didn't relax. The phonons are on a dense mesh, with the crystal pulled and pushed a little. The axes are those of its cell in Amm2, with a = 3.77, b = 4.53 and c = 6.06 Å. The values along them are very unsure: the length of our pulls alone can part two equivalent directions by 10 × 10⁻⁶/K, as it did when hcp Zr was treated as orthorhombic. It leaves out electrons, spins, defects, melting and other changes of phase, and any anharmonicity beyond the modes' shift with strain. PET-OMat takes no spins as input, and learned mostly from parallel ones.", "At 300 K the mean linear coefficient is 6.2 × 10⁻⁶/K: −2.9 along a, 4.9 along b and 16.7 along c. The mean coefficient is 3.5 at 100 K, 5.3 at 200 K, 6.7 at 400 K, 6.9 at 500 K, 7.2 at 700 K and 7.4 at 1000 K, and averages 7.1 from 300 to 1000 K. The modes and the stiffness are kept as at 0 K, so a real crystal's coefficient usually rises further when hot.", "At 300 K the coefficient is the mean Grüneisen parameter, 1.06, times the heat capacity, 2.52 J/(K cm³), over three times the bulk modulus, 143.4 GPa by Reuss's bound, all at the volume that zero-point motion gives at 0 K. The first two multiply to the thermal pressure coefficient, by which the pressure rises at fixed volume: 2.68 MPa/K.", "The lowest third of the modes, at 115 cm⁻¹ on average and with 69% of their kinetic energy on Ce, have a Grüneisen parameter of 1.40, and add 3.4 × 10⁻⁶/K to the mean coefficient. For the middle third (223 cm⁻¹ on average, 53% on C, which may mix unlike modes) those are 0.59 and 1.3, and for the highest (689 cm⁻¹, 94% on C) 1.27 and 1.5.", "If the cell were held, the thermal pressure would grow by 1.54 along a, 3.52 along b and 4.55 along c, in MPa/K. The compliances that turn that into strain, at the volume of 0 K, are S₁₁ = 6.94, S₂₂ = 4.12, S₃₃ = 5.94, S₁₂ = −0.70, S₁₃ = −2.45 and S₂₃ = −1.87 per TPa.", "Zero-point motion changes the static crystal's volume by +0.46%, and warming to 300 K by a further +0.36%. That takes the bulk modulus from the static crystal's 146.1 GPa to 141.7. The heat capacity at 300 K is 19.7 J/(K·mol of atoms) at constant volume, and 19.9 at constant pressure."], "on_the_method": {"caveats": ["The phonons are on a dense mesh, with the crystal pulled and pushed a little. The axes are those of its cell in Amm2, with a = 3.77, b = 4.53 and c = 6.06 Å. The values along them are very unsure: the length of our pulls alone can part two equivalent directions by 10 × 10⁻⁶/K, as it did when hcp Zr was treated as orthorhombic. It leaves out electrons, spins, defects, melting and other changes of phase, and any anharmonicity beyond the modes' shift with strain."]}}, "run_times": {"this_calculation": ["The learned potential PET-OMat, relaxation (4 atoms): 7 s on 4 vCPUs (AMD EPYC).", "The learned potential PET-OMat, relaxation, and quasi-harmonic phonons in supercells (4-atom unit cell): 93 s on 4 vCPUs (AMD EPYC).", "Together these used 6.7 vCPU-minutes."]}}